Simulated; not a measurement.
{"material": "ZrRu₂ on AlGaN₂(0001)", "family": "contacts to nitride semiconductors", "design": {"semiconductor": "AlGaN2", "face": "(0001)", "contact": "ZrRu2"}, "name": "ZrRu₂ on AlGaN₂(0001)", "semiconductor": "AlGaN2", "semiconductor_face": "(0001)", "contact": "ZrRu2", "contact_structure": "relaxed from COD 1539261", "contact_space_group": "P6_3/mmc", "spin": "none, so any magnetic order is left out", "terminating_element": null, "segregated_element": null, "method": "Periodic cells of alternating semiconductor and contact, each with two interfaces and its own orientation of the contact, which takes the strain. The learned potential PET-MAD chose each cell's endings and arrangement. Our DFT code then relaxed all but the semiconductor's middle in r²SCAN (PAW, 480 eV). A barrier joins r²SCAN's Fermi level to the bulk's HSE06 band edges through the electrostatic potential in that middle, with spin–orbit coupling in the valence edge. It is the named face's, and the interface energy is the mean of that face's and the opposite one's. The interface energy is against the bulk semiconductor and the strained contact, whose strain energy is the learned potential's, at the chemical potentials given, which are in the middle of any range that is left free, and against the pure element for any added atoms. That with no reservoir has each cell at the potentials that favour it least, of those that the two crystals allow with the difference between the two mixed elements held as given. A relaxation has settled once its forces are under 0.12 eV/Å and the next step promises under 0.03 eV, or once they are under 0.35 eV/Å and two steps have gained under 0.03 eV.", "check_against_measurements": {"summary": "This method failed its comparison with measurements on such contacts. Against published electron barriers of 13 contacts on GaN and AlN, it was 1.16 eV off (root mean square), though studies of n-type and p-type layers differ by more than that among themselves. Within one study, the difference between two contacts was 1.00 eV off, which is worse than the 0.42 eV of predicting none. AlGaN₂, BN, most compounds and interface energies are unchecked. That comparison came before the search was made to favour stoichiometric faces, and a rerun of most of its cases was still worse than predicting none. The calculated gaps of GaN and AlN are 3.15 and 5.61 eV, against a measured 3.43 (Liu et al., MRS Proceedings) and 6.02 (Physical Review B 82, 075208, 2010). So these values are this method's, and aren't known to be a real contact's.", "properties": {}}, "notes": ["with one cell, the barrier is that of the arrangement found, and another search could give a different one", "across this face the ordered alloy is a stack of pure planes, and each face is tried with only three of its four endings, so which parent compound's layer the contact meets, and a surplus of up to a plane, needn't be a preference", "on this polar face the barrier is rough, as the potential's slope in the semiconductor's middle is followed in a straight line to the face", "every interface is clean and at 0 K; the search lets the outer 3 to 4 Å of each crystal mix, which for a reactive metal can take up most or all of the contact, as that may be only 11 Å thick", "the search is short and can miss the lowest arrangement, and the barriers have no image lowering or band bending", "the k-mesh is shifted to leave out the zone's centre, so states at a band's very edge aren't sampled; a negative barrier means that the Fermi level lies in the band, and its size is rough", "VASP supplied the band edges' small steps from the k-mesh to the true extrema, and the spin–orbit shift", "the two mixed elements' chemical potentials differ as the energies of formation of AlN and GaN do, or as nearly as the contact allows", "in choosing the cells, any more or less N than a stoichiometric face has was priced at whichever end of the semiconductor's range of chemical potentials favours it least", "AlGaN₂ is an ordered crystal, which stands for the alloy with equal parts", "the search could add or remove outer atoms, so the element that meets the contact needn't be the one that usually ends this face"], "electron_barrier_eV": 0.95, "hole_barrier_eV": 3.23, "hse06_band_gap_eV": 4.18, "interface_energy_J_per_m2": 1.14, "interface_energy_with_no_reservoir_J_per_m2": 1.33, "values_are": "means over the cells", "cells_without_a_result": 0, "barrier_standard_error_eV": 0.27, "barrier_standard_error_is": "from the 0.27 eV by which such a contact's cells usually scatter", "chemical_potentials_against_the_elements_eV": {"Al": -2.6, "Ga": -0.65, "N": -0.65, "Zr": -0.61, "Ru": -0.3}, "cells": [{"contact_face": "(0001)", "contact_strains_percent": [6.0, 6.0], "area_angstrom2": 25.7, "formula": "Al12Ga14N26Ru12Zr7", "electron_barrier_eV": 0.95, "hole_barrier_eV": 3.23, "interface_energy_J_per_m2": 1.14, "rough_electron_barrier_at_the_opposite_face_eV": 2.43, "k_mesh": [6, 6, 1], "largest_force_eV_per_angstrom": 0.104, "relaxation_settled": true, "thickest_mixed_layer_angstrom": 0.6, "contact_atoms": 19, "contact_atoms_over_3.6_angstrom_from_the_semiconductors": 9, "structure_from_the_learned_potential": {"lattice_angstrom": [[0.0, 5.448, 0.0], [-4.718, -2.724, 0.0], [1.879, -0.526, 35.266]], "species": ["Ru", "Ru", "Ru", "Zr", "N", "Zr", "Ru", "N", "Ga", "Ga", "N", "Ga", "N", "N", "N", "Al", "Al", "Al", "N", "N", "N", "Ga", "Ga", "Ga", "N", "N", "N", "Al", "Al", "Al", "N", "N", "N", "Ga", "Ga", "Ga", "N", "N", "N", "Al", "Al", "Al", "N", "N", "N", "Ga", "Ga", "Ga", "Al", "N", "N", "N", "Al", "Al", "N", "N", "Ga", "Ga", "Zr", "Ru", "Ru", "Ru", "Zr", "Ru", "Zr", "Ru", "Ru", "Ru", "Zr", "Ru", "Zr"], "cartesian_positions_angstrom": [[-0.1, 2.601, -14.451], [-2.597, 3.777, -14.437], [-2.405, 1.158, -14.202], [-0.177, 4.943, -12.565], [-1.804, 0.727, -12.418], [-3.331, -0.602, -12.054], [-1.619, 2.653, -11.976], [-4.641, -2.675, -10.485], [-1.514, 4.447, -9.869], [-3.042, 1.898, -9.848], [-3.2, -0.009, -10.084], [-0.209, 1.847, -9.767], [-1.533, 4.5, -7.906], [-3.123, 1.864, -7.878], [-0.06, 1.804, -7.843], [-3.144, 0.001, -7.417], [-4.713, 2.715, -7.301], [-1.581, 2.73, -7.244], [-3.143, -0.001, -5.482], [-0.002, -0.003, -5.418], [-1.576, 2.729, -5.382], [-4.706, -0.905, -4.766], [-1.583, 4.552, -4.758], [-3.151, 1.802, -4.762], [-4.718, -0.908, -2.798], [-1.573, 4.54, -2.798], [-3.145, 1.816, -2.798], [-3.145, 0.0, -2.226], [0.0, 0.0, -2.226], [-1.573, 2.724, -2.226], [-3.145, 0.0, -0.334], [0.0, 0.0, -0.334], [-1.573, 2.724, -0.334], [-4.718, -0.908, 0.334], [-1.573, 4.54, 0.334], [-3.145, 1.816, 0.334], [-4.718, -0.908, 2.3], [-1.573, 4.54, 2.3], [-3.145, 1.816, 2.3], [-3.145, 0.0, 2.872], [0.0, 0.0, 2.872], [-1.573, 2.724, 2.872], [-3.147, 0.001, 4.852], [-0.002, 0.0, 4.77], [-1.573, 2.725, 4.77], [-4.758, -0.929, 5.408], [-1.536, 4.519, 5.408], [-3.146, 1.862, 5.406], [-3.146, 0.0, 7.519], [-3.145, 1.836, 7.409], [-0.016, 1.806, 7.415], [-1.558, 4.529, 7.416], [-1.575, 2.72, 8.052], [-4.717, 2.722, 8.049], [-4.726, -2.711, 9.892], [-1.579, 2.733, 9.899], [-1.484, 4.581, 10.81], [-0.135, 1.848, 10.836], [-3.157, 2.202, 11.265], [-3.187, -0.579, 12.602], [-0.788, 0.589, 13.056], [-0.83, 3.446, 13.092], [-3.012, 1.959, 14.365], [-4.51, -0.791, 14.925], [-1.474, -0.79, 15.368], [-1.557, 2.004, 16.908], [-3.764, 3.279, 16.921], [-3.767, 0.726, 16.932], [-1.412, -0.682, 18.473], [-4.57, -0.745, 18.853], [-2.996, 2.037, 19.542]]}, "structure_relaxed_in_r2scan": {"lattice_angstrom": [[0.0, 5.448, 0.0], [-4.718, -2.724, 0.0], [1.947, -0.365, 35.129]], "species": ["Ru", "Ru", "Ru", "Zr", "N", "Zr", "Ru", "N", "Ga", "Ga", "N", "Ga", "N", "N", "N", "Al", "Al", "Al", "N", "N", "N", "Ga", "Ga", "Ga", "N", "N", "N", "Al", "Al", "Al", "N", "N", "N", "Ga", "Ga", "Ga", "N", "N", "N", "Al", "Al", "Al", "N", "N", "N", "Ga", "Ga", "Ga", "Al", "N", "N", "N", "Al", "Al", "N", "N", "Ga", "Ga", "Zr", "Ru", "Ru", "Ru", "Zr", "Ru", "Zr", "Ru", "Ru", "Ru", "Zr", "Ru", "Zr"], "cartesian_positions_angstrom": [[-0.222, 2.61, -14.442], [-2.776, 3.653, -14.426], [-2.509, 1.01, -14.264], [-0.265, 4.932, -12.567], [-1.875, 0.77, -12.434], [-3.366, -0.65, -12.038], [-1.625, 2.683, -11.866], [-4.604, -2.646, -10.519], [-1.512, 4.449, -9.894], [-3.034, 1.884, -9.825], [-3.212, -0.002, -10.079], [-0.232, 1.858, -9.753], [-1.528, 4.51, -7.906], [-3.13, 1.859, -7.852], [-0.06, 1.803, -7.823], [-3.143, -0.004, -7.418], [-4.715, 2.717, -7.295], [-1.583, 2.736, -7.248], [-3.14, -0.002, -5.47], [-0.003, -0.004, -5.403], [-1.575, 2.731, -5.374], [-4.704, -0.904, -4.772], [-1.583, 4.552, -4.759], [-3.149, 1.802, -4.768], [-4.718, -0.908, -2.798], [-1.573, 4.54, -2.798], [-3.145, 1.816, -2.798], [-3.145, 0.0, -2.226], [0.0, 0.0, -2.226], [-1.573, 2.724, -2.226], [-3.145, 0.0, -0.334], [0.0, 0.0, -0.334], [-1.573, 2.724, -0.334], [-4.718, -0.908, 0.334], [-1.573, 4.54, 0.334], [-3.145, 1.816, 0.334], [-4.718, -0.908, 2.3], [-1.573, 4.54, 2.3], [-3.145, 1.816, 2.3], [-3.145, 0.0, 2.872], [0.0, 0.0, 2.872], [-1.573, 2.724, 2.872], [-3.147, -0.001, 4.776], [0.0, 0.002, 4.77], [-1.572, 2.721, 4.768], [-4.722, -0.908, 5.434], [-1.57, 4.536, 5.424], [-3.146, 1.819, 5.428], [-3.135, 0.002, 7.912], [-3.146, 1.811, 7.396], [0.004, 1.824, 7.411], [-1.574, 4.54, 7.386], [-1.581, 2.727, 7.998], [-4.72, 2.723, 7.988], [-4.766, -2.715, 9.839], [-1.632, 2.756, 9.857], [-1.676, 4.674, 10.637], [-0.149, 1.866, 10.735], [-3.218, 2.114, 11.112], [-3.313, -0.612, 12.613], [-0.916, 0.596, 12.919], [-0.906, 3.5, 12.963], [-3.029, 1.987, 14.24], [-4.542, -0.771, 14.811], [-1.462, -0.778, 15.266], [-1.611, 2.013, 16.776], [-3.81, 3.344, 16.805], [-3.809, 0.759, 16.784], [-1.471, -0.69, 18.353], [-4.647, -0.711, 18.722], [-3.054, 2.049, 19.393]]}}], "notes_on_the_results": {"notes": ["the search could add or remove atoms at the chemical potentials given, as if from a reservoir, and the interface energy includes what that gained; had the two crystals been their only source, with pure elements left over or the alloy's proportions shifted, the same cells would give 1.33 J/m², or less if those elements reacted in turn"]}, "run_times": ["structure search with the learned potential PET-MAD, 2 runs (71 to 196 atoms): 411 to 841 s each on 16 vCPUs (Intel Xeon).", "r²SCAN relaxation in our DFT code (71 atoms): 178 s on 16 vCPUs (AMD EPYC).", "r²SCAN single point in our DFT code (71 atoms): 148 s on 16 vCPUs (AMD EPYC)."]}